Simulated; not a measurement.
{"formula": "Ba2Ga6O11", "space_group": "Pnnm", "property": "point defect", "of": {"defect": "O vacancy", "site": ["O", "8h", 0.1777, 0.548, 0.1576]}, "method": {"name": "DD-RSH-CAM supercell at one k-point, with the atoms held where r²SCAN left them after a search in PBEsol, and corrected for its size", "program": "VASP 6.6.1, with our DFT code for the band gap and the permittivities, and pydefect 0.10.1 for the correction", "known_error": "Seven anion vacancies' levels were 0.2 eV from measured ones on average."}, "notes": ["Only the nearest neighbours are listed, so longer bonds may be left out.", "In our tests on nine oxides of Zn, Cd or main-group metals, DD-RSH-CAM's gap was always wider than the measured one, by 0.7 eV on average. So this gap may be too wide, and levels may lie nearer one edge or both than is given.", "The remaining notes are on the crystal's structure and ground state.", "The gap in r²SCAN is typically 20 to 30% too narrow, by our tests."], "caution": "Some of these results are doubtful; see the notes after them.", "values": {"host_band_gap_eV": 6.27, "stable_charges": [2, 0], "further_charges_may_be_stable": true, "transition_levels": [{"charges": "+2/0", "above_valence_band_eV": 4.13, "below_conduction_band_eV": 2.15}]}, "structure": {"cell": {"a": 5.096, "b": 22.998, "c": 8.805}, "sites": [["Ba", "4g", 0.0335, 0.155, 0], ["Ba", "4g", 0.3936, 0.6402, 0], ["Ga", "2a", 0, 0, 0], ["Ga", "2c", 0, 0.5, 0], ["Ga", "4e", 0, 0, 0.3328], ["Ga", "8h", 0.0103, 0.4272, 0.3207], ["Ga", "8h", 0.1137, 0.2868, 0.2058], ["O", "4g", 0.0605, 0.2989, 0], ["O", "4g", 0.3275, 0.0546, 0], ["O", "4g", 0.3279, 0.456, 0], ["O", "8h", 0.0063, 0.6529, 0.3208], ["O", "8h", 0.0278, 0.7835, 0.2632], ["O", "8h", 0.1442, 0.951, 0.1633], ["O", "8h", 0.1777, 0.548, 0.1576]], "relaxed_in": "r²SCAN", "starting_structure": "a calculated one from the Materials Project"}, "ground_state": {"method": "r²SCAN", "program": "our DFT code", "energy_above_hull_meV_per_atom": 0, "magnetic_order": "none"}, "notes_on_the_results": {"notes": ["Charges from +2 to 0 were calculated, in a supercell of 152 atoms whose images lie 10.2 Å apart. There, at one mean-value k-point, away from Γ, VASP relaxed ten defect structures with PBEsol, and then, with r²SCAN, the best at each charge that the defect held. A relaxation stops, often at its first step in the second functional, once it is predicted to gain under 4 meV more in the first or 8 meV in the second, and that gain is counted. One that runs out of steps may have up to 50 meV left. The size correction (after Kumagai and Oba) uses a static permittivity of 11.5 to 13.1 by axis. Of three sites it is on the one that is lowest at a charge of +2, by 1.16 and 1.61 eV in PBEsol. Its other charges were started only there, and on another site its levels may differ. Of the seven sites that O has, only three were calculated.", "VASP then ran DD-RSH-CAM on three of the defect's structures and on the perfect cell, with the atoms held. Those are the states that were stable in r²SCAN or might become so, and the hybrid hasn't tested any other charge. The valence-band top is the perfect cell's highest level, moved by r²SCAN's step from its k-point to the true top, and the gap of 6.3 eV is DD-RSH-CAM's by our DFT code. DD-RSH-CAM's share of exact exchange falls from 100% at short range to 29% at long range, which is the inverse of the crystal's electronic permittivity, and is half way between at 0.3 Å.", "As the Fermi level rises through the gap, the defect's charge goes from +2 to 0. (+2/0) lies 4.13 eV above the valence-band top and 2.15 eV below the conduction-band bottom. It takes more than one electron at once, but there the charge +1 lies 0.06 eV higher, so near that a negative U isn't shown. No negative state was found to be stable in the gap.", "Counting from the valence-band top, the study from r²SCAN's energies, in HSE06's gap of 4.5 eV, has (+2/0) at 2.77 eV. That puts (+2/0) 1.77 eV below HSE06's conduction-band bottom.", "At a charge of +2, one O atom nearby moves 1.2 Å, to lie between two empty sites, and then has 3 Ga at 1.87 to 1.96 Å, while one other O atom moves 0.7 Å towards the site. At a charge of 0, its 3 nearest Ga (at first 1.82 to 1.99 Å away) move by up to 0.4 Å inwards.", "No run was made at a negative charge, since the search stops where PBEsol shows no level of the defect's own for more electrons, so such a state isn't ruled out."]}, "run_times": {"this_property": ["Our DFT code, r²SCAN DFPT permittivity and Born charges with their ground state (76 atoms, 15 k-points, further k-points of its own for the field's response): 1.9 min on 16 vCPUs (AMD EPYC).", "Our DFT code, RPA@r²SCAN dielectric matrix at one q-point with its ground state (76 atoms, 2 k-points, 4,305 empty bands, 100 eV screening cutoff): 18 min on 16 vCPUs (Intel Xeon).", "Our DFT code, DD-RSH-CAM single point (76 atoms, 6 k-points): 14 min on 32 vCPUs (Intel Xeon).", "Our DFT code, DD-RSH-CAM's screened stand-in single point with band energies (76 atoms, 6 k-points, bands at 1 k-point): 8.8 min on 32 vCPUs (Intel Xeon).", "Our DFT code, r²SCAN single point (76 atoms, 15 k-points): 15 s on 16 vCPUs (AMD EPYC).", "Our DFT code, HSE06 single point with band energies (76 atoms, 6 k-points, bands at 1 k-point): 6.0 min on 32 vCPUs (Intel Xeon).", "Our DFT code, r²SCAN single point with band energies (76 atoms, 24 k-points, bands at 4 k-points): 31 s on 16 vCPUs (AMD EPYC).", "Our DFT code, r²SCAN DFPT Γ-point phonons, permittivity and Born charges with their ground state (76 atoms, 15 k-points, further k-points of its own for the field's response): 10 min on 16 vCPUs (AMD EPYC).", "pydefect, finite-size charge corrections, 10 runs: 2 to 4 s each on 4 vCPUs, summing to 31 s.", "Its runs, timed or not, include those on the perfect crystal, and the semilocal search for the defect's structures."]}}